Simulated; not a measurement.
{"formula": "GaCrF3", "space_group": "P-1", "property": "band gap and magnetic moments under pressure", "method": {"name": "r²SCAN+U+rVV10 (U = 1 eV on Cr), from cells of slightly less and more volume with the shape and atoms relaxed, at 0 K", "program": "dft", "known_error": "In our tests of r²SCAN on nine mostly stiff crystals without moments, the gap's dE/d ln V was on average 1.0 eV from the measured one and its dE/dP 7 meV per GPa, though a soft crystal's error per GPa can be many times that, and those tests say nothing of a magnet's slopes."}, "notes": ["The remaining notes are on the crystal's structure and ground state.", "In our tests on five chlorides and bromides, the gap in r²SCAN with a U was up to 1.5 eV too narrow. We have tested no fluoride, whose gap may be several eV too narrow.", "r²SCAN+U+rVV10 can choose the wrong magnetic order, or give one to a crystal that really has none."], "caution": "The crystal's structure or ground state is in some doubt; see the notes after the results.", "structure": {"cell": {"a": 4.451, "b": 5.165, "c": 7.376, "alpha": 97.05, "beta": 103.78, "gamma": 111.83}, "sites": [["Ga", "2i", 0.1889, 0.1917, 0.3938], ["Cr", "2i", 0.3332, 0.6957, 0.0425], ["F", "2i", 0.2995, 0.8808, 0.2783], ["F", "2i", 0.1637, 0.9183, 0.883], ["F", "2i", 0.543, 0.465, 0.1711]], "relaxed_in": "r²SCAN+U+rVV10 (U = 1 eV on Cr)", "starting_structure": "a calculated one from the Alexandria database"}, "values": {"gap_slope_with_pressure_meV_per_GPa": null, "gap_slope_with_log_volume_eV": null, "least_direct_gap_slope_with_log_volume_eV": null, "log_moment_slope_with_log_volume": null, "hydrostatic_bulk_modulus_GPa": null}, "ground_state": {"method": "r²SCAN+U+rVV10", "program": "dft", "energy_above_hull_meV_per_atom": 210, "band_gap_eV": 1.51, "magnetic_order": "antiferromagnetic"}, "notes_on_the_results": {"notes": ["Under pressure the stress doesn't follow the strain smoothly, as happens near a transition, so the numbers that follow may be far off, and don't count as results. With 2% less and more volume (steps of 0.02 in ln V), and the shape and atoms relaxed, in the same magnetic order, the pressure changes by +0.10 and −0.25 GPa, which is a bulk modulus of 8.7 GPa. Each 1% of volume changes a by 0.08%, b by 0.49% and c by −0.10%, and the angles too. The r²SCAN+U+rVV10 gap changes by −446 meV when squeezed and by +393 meV when stretched. Those make no single slope. The squeezed side alone gives a dE/d ln V of 22.32 eV and the stretched side 19.64, and neither counts as a result. The least direct gap changes by −494 meV when squeezed and by +410 meV when stretched. Those make no single slope. The squeezed side alone gives a dE/d ln V of 24.68 eV and the stretched side 20.49, and neither counts as a result. The integral of the spin density's size, which is 0.75 μB per atom, changes by −0.36% when squeezed and by +0.37% when stretched, so d ln m/d ln V is 0.18.", "The remaining notes are on the crystal's structure and ground state.", "The crystal's relaxation moved far from the starting structure."]}, "run_times": {"this_property": ["r²SCAN+U+rVV10 relaxation in a fixed cell, 11 runs (10 atoms, 288 k-points, spin-polarised): from 28 s (1 step) to 86 s (6 steps) on 16 vCPUs (AMD EPYC), summing to 13 min.", "r²SCAN+U+rVV10 single point with band energies, 3 runs (10 atoms, 288 k-points, spin-polarised): from 26 s to 29 s (both of those: bands at 115 k-points) on 16 vCPUs (AMD EPYC), summing to 82 s.", "Together these used 3.8 vCPU-hours."]}}